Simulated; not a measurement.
{"material": "amorphous Sn₅₁Zn₄₉ oxide", "family": "amorphous oxide semiconductors", "design": {"base": "Sn", "second": "Zn", "second_percent": 49, "third": null, "third_percent": 0, "fourth": null, "fourth_percent": 0}, "nominal_atomic_percent": {"O": 60.16, "Sn": 20.32, "Zn": 19.52}, "method": "One cell of this glass, which learned potentials quenched from the melt and DFT then relaxed. One cell's values scatter about the glass's. Springs kept the hot anions from pairing. So fast a quench leaves more disorder than a real glass has, and the composition may really crystallise or unmix. VASP then calculated the cells in r²SCAN+rVV10 at one k-point, without spin. A cell counts as relaxed if no force is over 0.15 eV/Å. A learned potential proposes how the ions follow a strain or a field, and directions in which it slides are pinned. That can leave one cell's modulus a fifth too high. The moduli are Voigt's averages, an upper bound. Neighbours are counted within 1.32 times the cation's usual distance to its three nearest anions, and their means are over the cations. The mean bond length averages each kind of bond's median. The formation energy is from the elements' crystals and molecules, whose runs had their own cutoff and k-meshes, with no correction. The electrons' responses are plain r²SCAN's. ε∞ is from our DFT code, by perturbation theory on a 3×3×3 mesh, with the cells as VASP had relaxed them. The ions' part of κ is VASP's, with Born charges from a finite field at one k-point. The spectrum is VASP's, of independent electrons on a 3×3×3 mesh, with the empty bands raised by HSE06's shift. Tauc's line is fitted where α is 30,000 to 200,000 per cm, and no gap is given where it ends well below the cells' lowest transitions. The index is at 633 nm, from our DFT code's ε∞, with that spectrum's dispersion.", "check_against_measurements": {"summary": "Against measurements on dense films and bulk glasses of oxides and oxynitrides, this method's mean error, and its root-mean-square error in a change, were: density 1% low and 5% (45 cases); Young's modulus 18% low and 21% (29 cases); index 1% high and 3% (34 cases); dielectric constant κ 3% low and 37% (76 cases); Tauc gap 13% low and 23% (31 cases, and 1 with no value). Over amorphous materials of all sorts, they were 1% high and 2% for 50 bond lengths, and 1% high and 13% for 53 coordination numbers. No formation energy or thermal conductivity was compared. Those cases had ε∞ from VASP's finite field at one k-point, so the index and κ with our DFT code's ε∞ haven't been compared with measurements.", "properties": {"density": {"bar": "met", "least_change_taken_as_resolved": "12%"}, "Young's modulus": {"bar": "missed, with an error in a change of 21% (23% among films), against a bar of 11% and 64% for predicting no change", "least_change_taken_as_resolved": "26%"}, "refractive index": {"bar": "missed, with an error in a change of 4.1% among films, against a bar of 3.5% and 19% for predicting no change", "least_change_taken_as_resolved": "7%"}, "dielectric constant κ": {"bar": "missed, with an error in a change of 37% (45% among films), against a bar of 15% and 90% for predicting no change", "least_change_taken_as_resolved": "57%"}, "mean bond length": {"bar": "missed, with an error in a change of 2.7% among films, against a bar of 2% and 22% for predicting no change", "least_change_taken_as_resolved": "4%"}, "mean coordination number": {"bar": "missed, with an error in a change of 13% (15% among films), against a bar of 10% and 69% for predicting no change", "least_change_taken_as_resolved": "17%"}}}, "atoms_in_the_cell": {"O": 59, "Sn": 20, "Zn": 19}, "density_g_per_cm3": 6.26, "youngs_modulus_gpa": 109.97, "mean_coordination": 5.154, "mean_bond_length_angstrom": 2.041, "formation_energy_ev_per_atom": -1.687, "static_dielectric_constant": 14.211, "refractive_index": 2.116, "bulk_modulus_gpa": 114.49, "shear_modulus_gpa": 41.036, "electronic_dielectric_constant": 4.253, "hse06_gap_between_levels_at_gamma_ev": 2.424, "failures": [], "structure_from_the_learned_potential": {"cubic_cell_side_angstrom": 10.675, "positions_angstrom": {"O": [[8.711, 3.183, 1.436], [3.763, 9.154, 4.804], [3.685, 8.515, 7.918], [4.386, 1.198, 4.38], [4.021, 5.062, 8.395], [5.707, 7.245, 6.981], [4.62, 3.887, 2.525], [8.86, 9.885, 8.62], [1.223, 8.631, 5.146], [9.164, 9.234, 4.737], [0.844, 3.09, 1.393], [2.052, 3.496, 3.693], [9.286, 2.422, 9.579], [1.036, 3.956, 6.487], [1.241, 9.576, 7.942], [6.633, 10.309, 6.683], [8.728, 0.056, 0.75], [8.335, 7.816, 6.905], [6.654, 0.501, 9.865], [2.575, 1.239, 2.142], [4.151, 6.645, 10.52], [4.21, 7.232, 2.763], [4.078, 1.341, 9.491], [2.049, 1.604, 7.644], [1.535, 6.541, 8.563], [6.597, 3.437, 10.104], [5.938, 8.723, 9.674], [5.195, 10.319, 2.318], [7.901, 0.598, 3.585], [0.039, 6.722, 6.474], [8.725, 6.163, 4.323], [6.899, 6.097, 9.407], [0.039, 0.307, 2.504], [1.108, 4.081, 9.505], [10.089, 8.182, 2.598], [7.479, 4.884, 6.743], [6.12, 2.72, 7.638], [0.458, 9.072, 0.136], [3.968, 3.426, 6.006], [9.392, 5.115, 9.033], [3.286, 9.742, 0.025], [6.149, 1.907, 1.439], [6.921, 5.446, 2.058], [5.729, 5.446, 4.893], [1.04, 6.313, 3.71], [1.395, 1.247, 5.017], [6.394, 8.287, 4.723], [6.837, 2.734, 4.506], [1.731, 6.483, 0.796], [9.666, 5.565, 1.187], [4.163, 0.193, 7.009], [9.9, 3.28, 4.064], [1.301, 0.747, 10.032], [8.888, 7.684, 10.36], [3.413, 3.726, 10.674], [7.42, 8.672, 1.711], [9.341, 1.066, 6.378], [2.322, 9.041, 2.449], [2.939, 6.626, 5.86]], "Sn": [[7.211, 6.636, 5.637], [7.671, 9.382, 10.306], [2.871, 3.301, 1.888], [10.595, 7.309, 0.872], [1.717, 7.831, 7.031], [3.155, 1.622, 5.906], [2.641, 7.611, 4.051], [2.589, 5.494, 9.893], [10.252, 7.486, 4.618], [1.555, 10.423, 1.119], [10.111, 3.89, 0.036], [2.935, 10.426, 8.707], [5.96, 3.773, 5.956], [7.827, 1.869, 0.166], [5.091, 9.03, 6.246], [6.047, 1.282, 3.298], [8.57, 9.845, 6.599], [8.919, 9.835, 2.657], [0.639, 2.063, 3.269], [5.198, 7.035, 8.881]], "Zn": [[7.619, 4.257, 8.628], [5.926, 0.854, 8.059], [5.223, 5.64, 3.087], [4.869, 3.287, 9.143], [4.947, 0.304, 0.374], [8.616, 6.869, 8.542], [6.045, 3.93, 1.194], [3.471, 10.448, 3.341], [7.592, 6.421, 0.588], [5.846, 8.526, 2.887], [2.927, 4.891, 6.697], [8.69, 4.701, 2.85], [0.818, 4.667, 4.705], [2.133, 2.427, 9.488], [8.619, 2.013, 4.872], [0.175, 5.153, 7.764], [0.358, 1.979, 6.666], [10.581, 10.255, 9.267], [3.306, 7.926, 1.017]]}}, "structure_relaxed_by_dft": {"cubic_cell_side_angstrom": 10.655, "positions_angstrom": {"O": [[8.701, 3.161, 1.435], [3.75, 9.128, 4.803], [3.663, 8.487, 7.906], [4.39, 1.189, 4.393], [4.016, 5.059, 8.378], [5.701, 7.237, 6.964], [4.633, 3.84, 2.538], [8.834, 9.884, 8.599], [1.213, 8.621, 5.142], [9.146, 9.223, 4.724], [0.848, 3.081, 1.392], [2.054, 3.493, 3.699], [9.31, 2.379, 9.564], [1.031, 3.941, 6.481], [1.222, 9.565, 7.931], [6.624, 10.299, 6.655], [8.719, 0.044, 0.742], [8.33, 7.806, 6.886], [6.64, 0.499, 9.845], [2.591, 1.237, 2.136], [4.156, 6.637, 10.511], [4.196, 7.207, 2.757], [4.065, 1.348, 9.477], [2.041, 1.603, 7.636], [1.519, 6.538, 8.566], [6.604, 3.42, 10.07], [5.92, 8.729, 9.596], [5.18, 10.301, 2.318], [7.877, 0.594, 3.571], [0.035, 6.703, 6.465], [8.704, 6.15, 4.312], [6.886, 6.096, 9.402], [0.036, 0.309, 2.494], [1.117, 4.081, 9.495], [10.054, 8.156, 2.588], [7.472, 4.879, 6.723], [6.107, 2.712, 7.611], [0.465, 9.056, 0.136], [3.958, 3.421, 5.998], [9.369, 5.087, 9.021], [3.29, 9.723, 0.026], [6.14, 1.898, 1.419], [6.906, 5.437, 2.057], [5.703, 5.446, 4.887], [1.031, 6.301, 3.694], [1.387, 1.234, 5.007], [6.383, 8.285, 4.711], [6.828, 2.743, 4.487], [1.742, 6.463, 0.813], [9.649, 5.549, 1.18], [4.15, 0.184, 7.004], [9.882, 3.285, 4.056], [1.301, 0.752, 10.024], [8.888, 7.679, 10.323], [3.426, 3.733, 0.013], [7.395, 8.638, 1.682], [9.316, 1.072, 6.365], [2.309, 9.019, 2.453], [2.929, 6.614, 5.849]], "Sn": [[7.194, 6.629, 5.621], [7.651, 9.358, 10.27], [2.871, 3.297, 1.893], [10.586, 7.29, 0.867], [1.711, 7.82, 7.028], [3.143, 1.62, 5.902], [2.629, 7.591, 4.044], [2.592, 5.491, 9.883], [10.227, 7.475, 4.611], [1.559, 10.402, 1.123], [10.098, 3.876, 0.034], [2.921, 10.404, 8.698], [5.945, 3.771, 5.938], [7.826, 1.854, 0.155], [5.082, 9.02, 6.236], [6.028, 1.293, 3.283], [8.558, 9.835, 6.583], [8.901, 9.816, 2.644], [0.64, 2.061, 3.265], [5.186, 7.018, 8.861]], "Zn": [[7.592, 4.26, 8.601], [5.915, 0.849, 8.045], [5.205, 5.614, 3.075], [4.859, 3.275, 9.124], [4.935, 0.323, 0.387], [8.606, 6.852, 8.522], [6.048, 3.923, 1.178], [3.461, 10.427, 3.353], [7.592, 6.427, 0.602], [5.832, 8.504, 2.874], [2.903, 4.877, 6.679], [8.667, 4.688, 2.847], [0.791, 4.657, 4.7], [2.136, 2.427, 9.473], [8.599, 2.01, 4.852], [0.167, 5.135, 7.752], [0.347, 1.968, 6.672], [10.546, 10.26, 9.266], [3.317, 7.921, 1.018]]}}, "run_times": ["r²SCAN response to a field in our DFT code, 4 runs (98 to 100 atoms): 26 to 33 s each on one H100."]}